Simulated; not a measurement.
{"formula": "SrAs2O6", "space_group": "P6_3/mcm", "property": "refractive index and optical absorption", "method": {"name": "r²SCAN by independent particles, moved to HSE06's gap, without excitons, local fields, phonons or spin–orbit coupling", "program": "dft", "known_error": "In our tests on 54 crystals with direct gaps over 1.2 eV, it missed the refractive index measured below the gap by 3% on average, while Abbe numbers were about a quarter too high, and absorption near the edge was often only half the measured."}, "notes": ["The remaining notes are on the crystal's structure and ground state.", "The gap in r²SCAN is typically 20 to 30% too narrow, by our tests."], "values": {"refractive_index_at_long_wavelengths": 1.79, "electronic_permittivity": 3.2, "refractive_index_at_589_nm": 1.81, "refractive_index_at_589_nm_by_polarisation": {"across c": 1.82, "along c": 1.78}, "birefringence_at_long_wavelengths": 0.037, "birefringence_at_589_nm": 0.04, "abbe_number": 57, "onset_of_direct_absorption_at_1_per_μm_eV": 6.04, "onset_above_band_gap_eV": 0.47, "onset_of_direct_absorption_at_10_per_μm_eV": 6.47, "direct_absorption_at_589_nm_per_μm": 0, "efficiency_of_an_ideal_solar_cell_0.5_μm_thick_by_direct_absorption_percent": 0.0}, "structure": {"cell": {"a": 4.868, "c": 10.926}, "sites": [["Sr", "2a", 0, 0, 0.25], ["As", "4d", "1/3", "2/3", 0], ["O", "12k", 0.3826, 0, 0.0949]], "relaxed_in": "r²SCAN", "starting_structure": "a calculated one from the Materials Project"}, "ground_state": {"method": "r²SCAN", "program": "dft", "energy_above_hull_meV_per_atom": 0, "magnetic_order": "none"}, "notes_on_the_results": {"notes": ["Every transition is moved up by 1.22 eV, which makes the least direct gap 5.84 eV, as in HSE06. The band gap in HSE06 is 5.57 eV, and without phonons nothing is absorbed between the two.", "The transition across r²SCAN's least direct gap, at Γ, is forbidden or nearly so: its Kane energy 2|p|²/m is under 0.01 eV. The first transition at that point whose mean Kane energy is 1 eV or more lies 0.32 eV higher.", "Some polarisation reaches 1 per μm at 6.02 eV, and at 6.12 eV all of them do, a spread of 0.10 eV. By axis, it is first reached at 6.02 eV across c and 6.12 eV along c.", "Up to 13 eV, the mean ε₂, smoothed, has peaks of 2.6 at 7.9 eV, 5.1 at 10.7 eV and 5.3 at 12.7 eV.", "The onsets share the error of HSE06's gap. In our tests on crystals other than halides to which it gave 4 to 6 eV, HSE06 missed 14 measured band gaps by 0.4 eV on average, nearly always too narrow, and 28 edges of absorption by as much, either way."]}, "run_times": {"this_property": ["HSE06 single point with band energies (18 atoms, 32 k-points, bands at 2 k-points): 17 s on 16 vCPUs (AMD EPYC).", "r²SCAN single point with independent-particle optics, 2 runs (18 atoms, 108 k-points): 9 s (1 k-point for the optics, 43 empty bands) and 4.2 min (61 empty bands) on 4 vCPUs (AMD EPYC).", "Together these used 22 vCPU-minutes."]}}